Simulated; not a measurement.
{"formula": "Ba3MgSb2O9", "space_group": "P6_3/mmc", "property": "Seebeck coefficient against doping and temperature", "of": {"carriers": "electrons"}, "method": {"name": "Boltzmann equation at a constant relaxation time, on HSE06's bands with spin–orbit coupling, as our own script fitted them to its levels and r²SCAN's", "program": "The DFT code and BoltzTraP2 26.3.1", "known_error": "In our only tests with gaps over 1 eV in r²SCAN, on three oxides and TiCoSb, whose gaps reach 2.2 eV, it fell short of all 14 measured coefficients, typically by a third. Our checks add no k-points between the lines that a note describes, so a value can occasionally be off by several times what they show, above all where many bands cross near an edge, as in a supercell."}, "notes": ["Each mass is that of one parabolic band with as many electrons and the same conductivity or Seebeck coefficient.", "The values without an axis are for grains of all orientations side by side.", "While one sign of carrier conducts, the coefficient depends on how the relaxation time changes with energy, and not on its length. The second set of values has scattering in proportion to the density of states, which in doped crystals missed measurements by more, nearly always falling short, and sometimes had the wrong sign.", "The highest power factor is sought among the dopings of 10¹⁷ to 10²¹ per cm³ that give the coefficient the carriers' own sign, and leave the Fermi level within 0.5 eV of the gap.", "Doping only moves the Fermi level in the static crystal's bands, which is crude at 10²¹ per cm³. Phonon drag and polarons are left out, and whether the crystal can be so doped or so heated isn't calculated.", "The remaining notes are on the crystal's structure and ground state.", "The gap in r²SCAN is typically 20 to 30% too narrow, by our tests."], "values": {"net_doping_per_cm3": [1e+18, 1e+19, 1e+20, 1e+21], "seebeck_coefficient_microvolt_per_K": {"300 K": [-372, -185, -54, null], "600 K": [-463, -269, -104, null], "900 K": [-518, -322, -144, null]}, "seebeck_coefficient_with_scattering_by_density_of_states_microvolt_per_K": {"300 K": [-326, -144, -30, null], "600 K": [-413, -221, -66, null], "900 K": [-465, -270, -97, null]}, "seebeck_coefficient_by_axis_microvolt_per_K": {"a": {"300 K": [-372, -185, -55, null], "600 K": [-463, -269, -104, null], "900 K": [-517, -321, -143, null]}, "c": {"300 K": [-372, -185, null, null], "600 K": [-464, -270, null, null], "900 K": [-519, -323, -146, null]}}, "conductivity_over_relaxation_time_1e18_per_ohm_m_s": {"300 K": [0.071, 0.7, 6.4, null], "600 K": [0.068, 0.67, 6.3, null], "900 K": [0.065, 0.64, 6.1, null]}, "conductivity_over_relaxation_time_by_axis_1e18_per_ohm_m_s": {"a": {"300 K": [0.067, 0.67, 6.1, null], "600 K": [0.064, 0.64, 6.0, null], "900 K": [0.062, 0.61, 5.8, null]}, "c": {"300 K": [0.077, 0.76, 7.0, null], "600 K": [0.074, 0.73, 6.9, null], "900 K": [0.071, 0.71, 6.8, null]}}, "fermi_level_above_the_conduction_band_bottom_eV": {"300 K": [-0.04, 0.03, 0.19, null], "600 K": [-0.15, -0.02, 0.18, null], "900 K": [-0.27, -0.09, 0.15, null]}, "conductivity_mass_in_electron_masses": {"300 K": [0.4, 0.4, 0.44, null], "600 K": [0.42, 0.42, 0.45, null], "900 K": [0.43, 0.44, 0.46, null]}, "seebeck_mass_in_electron_masses": {"300 K": [0.39, 0.39, 0.4, null], "600 K": [0.4, 0.4, 0.41, null], "900 K": [0.4, 0.4, 0.41, null]}, "highest_power_factor_over_relaxation_time_1e10_W_per_m_K2_s": {"300 K": 2.6, "600 K": 7.1, "900 K": 13}, "doping_at_that_power_factor_per_cm3": {"300 K": 2e+19, "600 K": 6e+19, "900 K": 1e+20}, "seebeck_coefficient_at_that_power_factor_microvolt_per_K": {"300 K": -132, "600 K": -134, "900 K": -136}, "gap_of_these_bands_eV": 4.82}, "structure": {"cell": {"a": 5.859, "c": 14.459}, "sites": [["Ba", "2b", 0, 0, 0.25], ["Ba", "4f", "1/3", "2/3", 0.0891], ["Mg", "2a", 0, 0, 0], ["Sb", "4f", "1/3", "2/3", 0.6512], ["O", "6h", 0.5185, 0.037, 0.25], ["O", "12k", 0.1692, 0.3384, 0.5837]], "relaxed_in": "r²SCAN", "starting_structure": "a measured one from the Crystallography Open Database"}, "ground_state": {"method": "r²SCAN", "program": "dft", "energy_above_hull_meV_per_atom": 0, "magnetic_order": "none"}, "notes_on_the_results": {"notes": ["The bands are r²SCAN's, corrected by a fit to HSE06's own levels at 36 k-points. Near the edges the fit misses a point that is left out of it by about 6 meV, on average.", "The bands have a gap of 4.82 eV, against a gap of 3.81 eV in r²SCAN with spin–orbit coupling.", "The sums count the calculated bands' states within 1.2 eV of the band edges, with BoltzTraP2's limit on the Fermi function's argument (fd._FD_XMAX) set to 60. For the second set, our script finds the mean squared velocity at each energy in bins of 0.005 meV, on up to eight randomly shifted k-meshes.", "BoltzTraP2 interpolated the bands from 91 k-points that symmetry leaves distinct, and misses further points near the edges by about 2 meV. The crystal's lattice planes lie up to 14.5 Å apart, so each k-point near a band edge was put on a line of 12 across the zone, at right angles to those planes. As a check, the sums were repeated with lines of half as many, and with a Fourier series that is smoother from one line to the next, each time with other random shifts. That changes the given tables of Seebeck coefficients and conductivities by 5% or less, with a coefficient's size taken as at least 86 μV/K and at most 500. Any that it changes by over 5%, or doesn't give, is null, as is an axis's coefficient wherever its conductivity is. So is any mass or power factor that rests on one, or itself changes by over 10%, or whose best doping isn't settled.", "A Seebeck coefficient is also null where the Fermi level would lie over 0.5 eV beyond the gap, which wasn't calculated."]}, "run_times": {"this_property": ["r²SCAN+SOC single point with band energies, 4 runs (30 atoms, 32 k-points): from 19 s (bands at 6 k-points) to 49 s (bands at 37 k-points) on 16 vCPUs (AMD EPYC), summing to 1.9 min.", "Gaussian-process model of a hybrid's correction to the bands, 3 runs: 2 s each on 4 vCPUs (AMD EPYC), summing to 6 s.", "HSE06+SOC single point with band energies, 5 runs (30 atoms, 18 k-points, bands at 6 k-points, light settings): 1.7 to 3.5 min each on 32 vCPUs, summing to 13 min.", "r²SCAN+SOC single point with band energies (30 atoms, 32 k-points, bands at 62 k-points): 3.4 min on 16 vCPUs (Intel Xeon).", "BoltzTraP2, band interpolation and Boltzmann transport, 3 runs (30 atoms, 27 bands): from 16 s to 20 s (both of those: 91 irreducible k-points) on 4 vCPUs (AMD EPYC), summing to 54 s.", "Together these used 8.5 vCPU-hours."]}}